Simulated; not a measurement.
{"formula": "Ta4Mo3Fe", "space_group": "Pmmm", "property": "magnetic ordering temperature, exchange couplings and magnons", "method": {"name": "r²SCAN linear response, with a classical Monte Carlo", "program": "The DFT code and UppASD 6.0.2"}, "notes": ["The spins are turned slightly, with all the electrons free to relax, and the energy is mapped on E = −Σ J e·e over pairs of unit vectors, so a positive J favours parallel spins.", "The Curie–Weiss temperature is much rougher than an ordering temperature, and can have the wrong sign where couplings compete.", "A coupling's neighbours are the number of such pairs that an atom of its first site has, on average.", "An element's sites are numbered as they come in the structure.", "The values leave out spin–orbit coupling.", "The remaining notes are on the crystal's structure and ground state.", "r²SCAN puts the magnetic metals Cr, Fe and Co too low in energy beside many of their compounds, so one that has been made can seem unstable, most of all where that element is among its competing phases.", "r²SCAN can give a metal moments that are too large, or that the real one lacks, and can choose the wrong order."], "values": {"neel_temperature_K": 205, "mean_field_temperature_K": 360, "curie_weiss_temperature_K": 224, "model_keeps_the_order": true, "magnon_bandwidth_meV": null, "mean_spins_by_hirshfeld_partitioning_μB": {"Fe": 1.51}, "chief_couplings": [{"pair": "Fe–Fe", "distance_Å": 3.2, "neighbours": 2, "spins": "parallel", "J_meV": 33.5}, {"pair": "Fe–Fe", "distance_Å": 6.4, "neighbours": 2, "spins": "parallel", "J_meV": 3.5}, {"pair": "Fe–Fe", "distance_Å": 10.53, "neighbours": 8, "spins": "opposed", "J_meV": -0.8}, {"pair": "Fe–Fe", "distance_Å": 12.7, "neighbours": 4, "spins": "opposed", "J_meV": -1.2}]}, "structure": {"cell": {"a": 3.198, "b": 4.499, "c": 8.962}, "sites": [["Ta", "1a", 0, 0, 0], ["Ta", "1c", 0, 0, 0.5], ["Ta", "2r", 0, 0.5, 0.2568], ["Mo", "1f", 0.5, 0.5, 0], ["Mo", "2s", 0.5, 0, 0.2557], ["Fe", "1h", 0.5, 0.5, 0.5]], "relaxed_in": "r²SCAN", "starting_structure": "a calculated one from the Alexandria database"}, "ground_state": {"method": "r²SCAN", "program": "dft", "energy_above_hull_meV_per_atom": 29, "magnetic_order": "antiferromagnetic"}, "notes_on_the_results": {"notes": ["In this calculation it is a metal. The moments on Ta2 (0.33 μB) and Ta3 (0.20 μB) count as induced, and not as spins. Induced moments are by Hirshfeld's partitioning. The spins of Fe are given the atoms' own moments, by Hirshfeld's partitioning, since the DFT code's figure for the moment that turns with each is much smaller, or of the other sign. The magnons depend on that choice, and are rough.", "All of one atom's couplings add up to: Fe +92.8 meV. In such a sum each counts as positive where it favours this order. The model fades them out between 12 and 24 Å, and each sum is of the faded ones, though the chief couplings are given whole. In the model, parallel spins lie 18 meV per spin above this order, with the structure held.", "Cooled in UppASD, the model ends in a spiral or canted state, 0.18 meV per spin below this order. That gain is only 0.4% of the cooled state's energy. In that state the Fe–Fe pairs at 12.70 Å that are opposed in this order have a mean cosine of −0.57, and the Fe–Fe pairs at 14.94 Å that are parallel in this order have a mean cosine of +0.12. That is so near to this order that it counts as the same.", "Since this order isn't stable in the model, it has no magnons.", "The response is on a k-mesh of 360 points, with a smearing of 0.1 eV.", "A metal's distant couplings converge slowly. In our test on 142 metals of up to 16 atoms, by the force theorem, a k-mesh 1.5 times as fine, with the couplings faded out by 36 Å, changed the mean-field temperature by a median 1%. It changed those stiffnesses and magnon speeds that we would give as values by a median 3%, and one in ten by over 14%, and it reversed the order's stability against small turns in 9 of the metals."]}, "run_times": {"this_property": ["r²SCAN single point (16 atoms, 60 k-points, spin-polarised, light settings): 20 s on 4 vCPUs (AMD EPYC).", "r²SCAN single point with exchange couplings (16 atoms, 360 k-points, spin-polarised): 18 min on 16 vCPUs (Intel Xeon).", "UppASD, classical Heisenberg Monte Carlo temperature scan with the model's ground state (2 spins and 444 couplings per cell, supercells of some thousands of spins): 9.3 min on 2 vCPUs (Intel Xeon).", "Together these used 5.0 vCPU-hours."]}}